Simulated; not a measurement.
{"defect": "Ga in place of As (an antisite)", "place": "3.1 Å into the GaAs from interface 1, the upper (110) face of GaAs under HfO₂", "stack": "HfO₂ on GaAs(110)", "series": ["Ga on the As site of GaAs in a stack of HfO₂ on GaAs(110), by its depth at interface 1, the upper (110) face of GaAs under HfO₂"], "model": "The clean cell has 217 atoms and is 11.3 × 12.0 Å in the plane. It repeats 16 Å of GaAs and 11 Å of amorphous HfO₂, with no vacuum. The cell is a periodic stack of 16 Å of GaAs(110), at its own r²SCAN lattice in the plane, and 11 Å of amorphous HfO₂, of about 9.7 g/cm³. The channel's two faces have 10 As–Hf, 10 Ga–O, 2 Ga–H and 2 As–H bonds. The film has just enough oxygen to close every shell. The learned potentials NEP89 and PET-MAD melted the film and cooled it over about 160 ps, with restraints that kept the faces' chosen bonds, the layers and a small dipole, and kept it from crystallising. It was chosen from several such quenches for a clean gap and a weak field in the channel, in r²SCAN. r²SCAN made and undid 12 defects in it, to let it settle, and relaxed its atoms and its period. A real interface has many local structures, and this is only one model. Its faces' As was allowed to bond to the film's metal but not to O, which sets a large dipole. One As atom there is threefold. In HSE06 the film's bands, and probably its defects' levels with them, lie 1.1 eV lower against the channel than on a cation-terminated (001) face, and the barrier for electrons is 1.0 eV in place of 2.1.", "method": "Plane-wave PAW DFT in our DFT code, with waves that fade out about a cutoff of 510 eV and end at 561, the one k-point (¼, ¼, ¼) and 0.01 eV of Gaussian smearing. The meta-GGA r²SCAN and the screened hybrid HSE06 each relaxed all the atoms, at a fixed lattice. The learned potential PET-MAD, which knows no charge, relaxed 48 starts near this site and proposed 13 forms. Rough neutral single points, and then the relaxed states' orbitals, suggested which charges could be stable with the Fermi level between about -0.3 and 1.5 eV on HSE06's scale below. No charge past ±4 was tried, nor past ±2 in a cell that differs from the clean one only by an O atom or an added H. r²SCAN relaxed the likeliest forms, and some that were built by rule, with the charge +4, +3, +2, +1, 0, −1 or −2. In each charge that it held, it also relaxed any new form among the lowest two that another learned potential found from those forms and 32 or more distortions. That search had two rounds, whose starts and forms are counted together, repeats included. The second had more and other distortions, and handed up to twice as many forms to r²SCAN. HSE06 relaxed the lowest of them and further starts, with the charge +2, +1, 0, −1 or −2. Each charge's lowest state was then solved again, in every functional, with a free spin and a search for lower electronic states. A charge counts only if it stays at the defect. Its periodic images are removed by this study's own solution of Komsa and Pasquarello's model, with a Gaussian charge and a fitted dipole between layers of calculated permittivity, lined up at the far atoms. As a check, HSE06 relaxed each state again in a cell of twice the area, without that search. A layer's band edges are calculated apart, in the same functional on a k-mesh, and lined up by the potential at its inner atoms. They are the bulk material's, and lack a thin layer's confinement, though a monolayer's are those of the lone sheet. A crystal's have r²SCAN's shift from spin–orbit coupling, which nothing else has, and a glass's lie in the tails of its bands. No energy has vibrations or temperature.", "known_errors": "Against 10 measured levels of dangling bonds at Si and SiC under SiO₂, HSE06 was 0.58 eV off on average (28% of the gap). That failed our check, as it did no better between like cases than predicting no change. On Si its +1/0 levels were on average 0.31 eV too low (28%), and its 0/−1 levels 0.13 eV too high (12%). On SiC those of a C adatom over a second-layer C, which may not be the measured centre, were 2.01 eV too high (62%). Against 46 measured levels of main-group defects in bulk crystals, placed in the middle of such stacks' channels, HSE06 gave a value for 43, and was 0.13 eV off on average (7% of the gap). That missed our marks, but beat predicting no change between like cases. Against 24 measured levels of transition metals placed likewise, HSE06 was 0.18 eV off on average (13% of the gap). That passed our check. Against 9 measured levels in insulators, which are less surely assigned, HSE06 gave a value for 7, and was 0.54 eV off on average (8% of the insulator's calculated gap), mostly too low. That missed our marks, but beat predicting no change between like cases. Against 36 measured valence offsets at insulators, HSE06 was 0.73 eV off on average (36% of their size), mostly too low. That missed our marks, but beat predicting no change between like cases. HSE06's isotropic hyperfine couplings were a median of 22% from 9 measured ones. That missed our marks, but beat predicting no change between like cases. This stack's HSE06 barrier for holes from GaAs into amorphous HfO₂, as a mean over its interfaces, is 0.92 eV (38%) over the median of 3 laboratories' measurements, which span 0.8 eV. This stack's HSE06 barrier for electrons from the valence edge of GaAs into amorphous HfO₂, as a mean over its interfaces, is 1.04 eV (32%) under one laboratory's measurement. A 4×4 k-mesh moved r²SCAN's formation energies of seven defects by up to 0.03 eV (about 1%) in a stack on Si that is 12 Å wide, and a Si vacancy's by 0.18 eV (about 5%) in one of 11 Å. The search for forms had one round unless the method says two, and it can miss a lower one, above all in a glass. After one round, a harder search put some charge over 0.1 eV lower in r²SCAN in 18 of 70 random defects, by 0.55 eV on average (19% of those formation energies) and up to 1.3. After two, a third round did so in 8 of 50 others, by 0.47 eV on average (23% of those formation energies) and up to 1.0. A state with fewer than two unpaired electrons had our DFT code's light search for lower electronic states, and its standard one lowered none of 180 such states. In 139 defects, VASP's r²SCAN levels on the same structures differed by 0.02 eV on average (0.8% of the first layer's HSE06 gap).", "notes": ["In HSE06 these atoms have left their sites in the clean stack, by up to 1.7 Å: in charge +2, Ga218 and Ga75. The energies and levels of such a charge include that rearrangement.", "A cell of twice the area moves HSE06's energy of charge +2 by +0.17 eV, so the values aren't converged to better than that."], "conventions": "Edges, levels and orbitals count from each functional's own valence edge of GaAs, where that layer comes nearest to the defect. A formation energy has the Fermi level there, and exchanges atoms with α-Ga and grey As. A solid element has its r²SCAN structure, with rVV10 for As, a dense k-mesh, and no spin unless it's Cr, Mn, Fe, Co or Ni. A hybrid's energy for a metal is a doubtful zero, as the program often warned there of an unstable state, and its search lowered Co and Ni by 0.1 to 0.3 eV an atom. Atoms keep their numbers in the clean stack. The near atoms' places count from the defect's centre, with z across the layers. Each is at its periodic image nearest that, so a bond may cross the cell's edge. An IAO charge is an atom's charge in our DFT code's intrinsic atomic orbitals. A distortion includes any shift of whole layers against each other, which so small a cell can exaggerate.", "the_site_in_the_clean_stack_in_HSE06": {"atoms": [{"atom": "As77", "bonds_angstrom": ["Ga 2.402", "Ga 2.448", "Ga 2.468", "Ga 2.479"], "bond_angles_degrees": [99.6, 103.0, 108.6, 113.1, 115.1, 116.4], "iao_charge": -0.11}]}, "band_edges_eV": {"HSE06": {"GaAs": {"valence": 0.0, "conduction": 1.25}, "amorphous HfO₂": {"valence": -3.45, "conduction": 2.1}}, "HISS": {"GaAs": {"valence": 0.0, "conduction": 1.62}, "amorphous HfO₂": {"valence": -3.91, "conduction": 2.45}}, "TASK": {"GaAs": {"valence": 0.0, "conduction": 1.56}, "amorphous HfO₂": {"valence": -3.1, "conduction": 2.22}}, "r²SCAN": {"GaAs": {"valence": 0.0, "conduction": 0.85}, "amorphous HfO₂": {"valence": -2.91, "conduction": 1.54}}, "G₀W₀ from HSE06, in the bulk crystal, on HSE06's scale, with no like correction to the defect's levels": {"known_error": "G₀W₀'s edges aren't shown to be better than the hybrids'. It has no vertex terms or vibrations, its gap of Si is 1.41 eV, or 26% over the 1.12 measured at room temperature, and a start from r²SCAN made seven crystals' gaps 6 to 15% narrower.", "GaAs": {"valence": -0.58, "conduction": 0.91}}}, "lowest held charges as the Fermi level rises through the gap of GaAs": {"HSE06": ["+2", "0", "−2"], "HISS": ["+2", "0", "−2"], "TASK": ["0", "−2"], "r²SCAN": ["0", "−2"]}, "charge_transition_levels": [{"charges": "+2/+1", "eV": {"HSE06": 0.24, "HISS": 0.37, "TASK": -0.25, "r²SCAN": -0.33}, "against GaAs": {"in the gap": ["HSE06", "HISS"], "under the valence edge": ["TASK", "r²SCAN"]}, "in_HSE06": {"both_charges_can_be_the_lowest": false, "mass_weighted_distortion_angstrom_root_u": 19.8, "note": "The two charges differ in their bonds, so the distortion and any relaxation energy include that rebonding, which may have a barrier.", "from the edges of GaAs, eV": {"over_valence": 0.24, "under_conduction": 1.01}, "from the edges of amorphous HfO₂, eV": {"over_valence": 3.69, "under_conduction": 1.86}, "at the fixed atoms of charge +2": {"vertical_level_eV": 1.13, "relaxation_energy_eV": 0.9}, "eV in a cell of twice the area": 0.18}}, {"charges": "+2/0", "eV": {"HSE06": 0.19, "HISS": 0.31, "TASK": -0.14, "r²SCAN": -0.19}, "against GaAs": {"in the gap": ["HSE06", "HISS"], "under the valence edge": ["TASK", "r²SCAN"]}, "in_HSE06": {"both_charges_can_be_the_lowest": true, "mass_weighted_distortion_angstrom_root_u": 20.7, "note": "The two charges differ in their bonds, so the distortion and any relaxation energy include that rebonding, which may have a barrier.", "from the edges of GaAs, eV": {"over_valence": 0.19, "under_conduction": 1.06}, "from the edges of amorphous HfO₂, eV": {"over_valence": 3.64, "under_conduction": 1.92}, "eV in a cell of twice the area": 0.14}}, {"charges": "+1/0", "eV": {"HSE06": 0.13, "HISS": 0.24, "TASK": -0.03, "r²SCAN": -0.04}, "against GaAs": {"in the gap": ["HSE06", "HISS"], "under the valence edge": ["TASK", "r²SCAN"]}, "in_HSE06": {"both_charges_can_be_the_lowest": false, "mass_weighted_distortion_angstrom_root_u": 3.0, "from the edges of GaAs, eV": {"over_valence": 0.13, "under_conduction": 1.11}, "from the edges of amorphous HfO₂, eV": {"over_valence": 3.59, "under_conduction": 1.97}, "at the fixed atoms of charge +1": {"vertical_level_eV": 0.45, "relaxation_energy_eV": 0.32}, "at the fixed atoms of charge 0": {"vertical_level_eV": -0.14, "relaxation_energy_eV": 0.27}, "eV in a cell of twice the area": 0.1}}, {"charges": "0/−1", "eV": {"HSE06": 0.85, "HISS": 1.04, "TASK": 0.58, "r²SCAN": 0.5}, "against GaAs": {"in the gap": ["HSE06", "HISS", "TASK", "r²SCAN"]}, "in_HSE06": {"both_charges_can_be_the_lowest": false, "mass_weighted_distortion_angstrom_root_u": 18.4, "note": "The two charges differ in their bonds, so the distortion and any relaxation energy include that rebonding, which may have a barrier.", "note_on_the_distortion": "Its largest move is O173's, about 5 Å from the defect, and may be a rearrangement of the stack's own. The atoms within 5 Å of the defect give 10.7 Å√u.", "from the edges of GaAs, eV": {"over_valence": 0.85, "under_conduction": 0.4}, "from the edges of amorphous HfO₂, eV": {"over_valence": 4.3, "under_conduction": 1.25}, "at the fixed atoms of charge 0": {"vertical_level_eV": 1.86, "relaxation_energy_eV": 1.01}, "at the fixed atoms of charge −1": {"vertical_level_eV": 0.1, "relaxation_energy_eV": 0.75}, "eV in a cell of twice the area": 0.77}}, {"charges": "0/−2", "eV": {"HSE06": 0.72, "HISS": 0.9, "TASK": 0.55, "r²SCAN": 0.43}, "against GaAs": {"in the gap": ["HSE06", "HISS", "TASK", "r²SCAN"]}, "in_HSE06": {"both_charges_can_be_the_lowest": true, "mass_weighted_distortion_angstrom_root_u": 18.2, "note": "The two charges differ in their bonds, so the distortion and any relaxation energy include that rebonding, which may have a barrier.", "note_on_the_distortion": "Its largest move is O173's, about 5 Å from the defect, and may be a rearrangement of the stack's own. The atoms within 5 Å of the defect give 11.0 Å√u.", "from the edges of GaAs, eV": {"over_valence": 0.72, "under_conduction": 0.53}, "from the edges of amorphous HfO₂, eV": {"over_valence": 4.17, "under_conduction": 1.38}, "eV in a cell of twice the area": 0.67}}, {"charges": "−1/−2", "eV": {"HSE06": 0.58, "HISS": 0.75, "TASK": 0.52, "r²SCAN": 0.37}, "against GaAs": {"in the gap": ["HSE06", "HISS", "TASK", "r²SCAN"]}, "in_HSE06": {"both_charges_can_be_the_lowest": false, "mass_weighted_distortion_angstrom_root_u": 4.9, "note": "The two charges differ in their bonds, so the distortion and any relaxation energy include that rebonding, which may have a barrier.", "from the edges of GaAs, eV": {"over_valence": 0.58, "under_conduction": 0.66}, "from the edges of amorphous HfO₂, eV": {"over_valence": 4.04, "under_conduction": 1.52}, "at the fixed atoms of charge −1": {"vertical_level_eV": 0.98, "relaxation_energy_eV": 0.4}, "at the fixed atoms of charge −2": {"vertical_level_eV": 0.27, "relaxation_energy_eV": 0.32}, "eV in a cell of twice the area": 0.56}}], "U = E(q+1) + E(q−1) − 2E(q), in eV, by q": {"+1": {"HSE06": -0.1, "HISS": -0.13, "TASK": 0.23, "r²SCAN": 0.28}, "0": {"HSE06": 0.71, "HISS": 0.8, "TASK": 0.61, "r²SCAN": 0.54}, "−1": {"HSE06": -0.26, "HISS": -0.29, "TASK": -0.06, "r²SCAN": -0.12}}, "charge_states": [{"charge": "+2", "formation_energy_eV": {"HSE06": 1.75, "HISS": 1.71, "r²SCAN": 2.45}, "in_HSE06": {"net_spin_moment_mu_B": 0, "atoms": [{"atom": "Ga218", "bonds_angstrom": {"Ga75": 2.408, "Ga66": 2.512, "As65": 2.515, "As74": 2.676}, "bond_angles_degrees": [83.7, 95.2, 105.6, 112.1, 117.5, 131.4], "iao_charge": -0.07}, {"atom": "As65", "bonds_angstrom": {"Ga72": 2.436, "Ga53": 2.447, "Ga69": 2.511, "Ga218": 2.515}, "bond_angles_degrees": [91.0, 105.8, 107.4, 107.6, 109.0, 133.2], "iao_charge": -0.07, "iao_charge_in_the_clean_stack": -0.09}, {"atom": "Ga75", "bonds_angstrom": {"O97": 1.952, "Ga218": 2.408, "As86": 2.424}, "bond_angles_degrees": [107.5, 113.5, 129.1], "iao_charge": 0.34, "iao_charge_in_the_clean_stack": 0.12}, {"atom": "As74", "bonds_angstrom": {"Ga90": 2.449, "Ga63": 2.492, "Ga78": 2.501, "Ga218": 2.676}, "bond_angles_degrees": [88.5, 100.4, 103.6, 104.6, 119.8, 131.2], "iao_charge": -0.09, "iao_charge_in_the_clean_stack": -0.09}, {"atom": "O171", "bonds_angstrom": {"Hf131": 2.006, "Hf182": 2.091, "Hf128": 2.556}, "bond_angles_degrees": [97.3, 123.6, 133.6], "iao_charge": -0.82, "iao_charge_in_the_clean_stack": -0.83}, {"atom": "Hf172", "bonds_angstrom": {"O102": 1.972, "O122": 2.026, "O137": 2.044, "O121": 2.099, "O135": 2.195, "O166": 2.267}, "iao_charge": 1.54, "iao_charge_in_the_clean_stack": 1.53}, {"atom": "O173", "bonds_angstrom": {"Ga85": 1.994, "Hf131": 2.031, "Hf179": 2.103}, "bond_angles_degrees": [102.6, 116.6, 137.2], "iao_charge": -0.76, "iao_charge_in_the_clean_stack": -0.76}, {"atom": "Hf182", "bonds_angstrom": {"O135": 1.969, "O145": 2.041, "O120": 2.042, "O171": 2.091, "O100": 2.101}, "iao_charge": 1.6, "iao_charge_in_the_clean_stack": 1.6}], "new_bonds_angstrom": {"As65–Ga218": 2.51, "Ga66–Ga218": 2.51, "As74–Ga218": 2.68, "Ga75–O97": 1.95, "Ga75–Ga218": 2.41, "Ga85–O173": 1.99, "O166–Hf172": 2.27}, "broken_bonds_angstrom": {"As65–Ga75": 3.92, "As74–Ga75": 3.4, "O171–Hf172": 3.2, "O173–Hf182": 3.8}, "largest_move_of_a_host_atom_angstrom": {"within 5 Å": 1.71, "beyond": 1.22}, "localised_orbitals": [{"eV": 1.06, "spin": "both", "filling": 0.0, "share_on_the_near_atoms": 0.56, "largest_shares": {"Ga76": 0.22, "Ga75": 0.1, "As74": 0.07, "Ga218": 0.07}}], "included_correction_for_periodic_images_eV": 0.16, "near_atoms_angstrom": {"Ga218": [0.27, 1.33, -0.67], "Ga75": [0.96, 1.02, 1.61], "Ga66": [-1.6, 0.31, -2.0], "Ga76": [1.5, -2.39, 0.21], "O97": [-0.53, 0.99, 2.88], "Ga85": [-2.29, 0.39, 2.49], "As65": [2.35, 2.0, -1.92], "As62": [2.47, -1.96, -1.95], "As74": [-0.32, 3.81, 0.16], "As93": [-3.06, -1.82, 1.72], "As73": [-0.35, -3.98, 0.28], "As68": [-3.0, -1.78, -2.05], "As49": [-0.35, 0.09, -4.08], "As87": [2.71, -2.13, 2.27], "Ga72": [3.84, 0.07, -1.93], "As71": [-3.24, 2.13, -2.01], "As86": [2.88, 1.93, 2.77], "Ga53": [1.11, 2.06, -4.03], "Ga63": [-1.76, 4.07, -1.87], "Ga90": [-1.88, 4.13, 2.01], "O173": [-3.08, 0.07, 4.29], "Ga69": [3.77, 4.07, -1.91], "Ga78": [0.99, 5.93, 0.06], "Hf131": [-2.57, -1.66, 5.21], "O145": [3.3, -0.42, 5.46], "Hf179": [-4.68, 1.44, 4.34], "O100": [5.52, -0.25, 3.83], "O135": [4.07, -3.25, 5.2], "O171": [-4.42, -2.38, 5.52], "O102": [4.77, -4.68, 3.34], "Hf182": [5.01, -1.53, 5.42], "O137": [3.36, -5.86, 5.28], "O122": [-4.09, -5.37, 5.4], "Hf172": [5.25, -5.09, 5.2], "O120": [5.34, -0.92, 7.34], "Hf128": [-3.78, -4.23, 7.16], "O121": [5.49, -4.29, 7.13], "O166": [5.36, 5.32, 6.79]}}, "change of HSE06's formation energy in a cell of twice the area, eV": 0.17, "higher_forms_without_the_electronic_search": {"r²SCAN": [{"eV_higher": 0.25, "net_spin_moment_mu_B": 0, "new_bonds_angstrom": {"Ga66–Ga218": 2.44, "Ga75–Ga218": 2.46, "Ga76–Ga218": 2.7, "Ga85–O173": 2.02}, "broken_bonds_angstrom": {"O173–Hf182": 3.51}}, {"eV_higher": 0.44, "net_spin_moment_mu_B": 0, "new_bonds_angstrom": {"Ga66–Ga85": 2.68, "Ga75–Ga218": 2.76, "Ga76–Ga218": 2.55, "As86–Ga218": 2.67, "O97–Ga218": 1.9}}]}}, {"charge": "+1", "formation_energy_eV": {"HSE06": 1.99, "HISS": 2.07, "r²SCAN": 2.12}, "in_HSE06": {"net_spin_moment_mu_B": 1, "atoms": [{"atom": "Ga218", "bonds_angstrom": {"Ga66": 2.458, "Ga75": 2.478, "Ga76": 2.537}, "bond_angles_degrees": [108.6, 120.6, 123.5], "iao_charge": 0.09}, {"atom": "O171", "bonds_angstrom": {"Hf131": 2.009, "Hf182": 2.095, "Hf128": 2.543}, "bond_angles_degrees": [97.5, 124.7, 132.8], "iao_charge": -0.82, "iao_charge_in_the_clean_stack": -0.83}, {"atom": "Hf172", "bonds_angstrom": {"O102": 1.934, "O122": 2.034, "O137": 2.047, "O121": 2.123, "O135": 2.198, "O166": 2.285}, "iao_charge": 1.52, "iao_charge_in_the_clean_stack": 1.53}, {"atom": "O173", "bonds_angstrom": {"Hf131": 2.017, "Ga85": 2.022, "Hf179": 2.074}, "bond_angles_degrees": [100.7, 114.9, 141.7], "iao_charge": -0.75, "iao_charge_in_the_clean_stack": -0.76}, {"atom": "Hf182", "bonds_angstrom": {"O135": 1.974, "O145": 2.041, "O120": 2.058, "O100": 2.09, "O171": 2.095}, "iao_charge": 1.61, "iao_charge_in_the_clean_stack": 1.6}], "new_bonds_angstrom": {"Ga66–Ga218": 2.46, "Ga75–Ga218": 2.48, "Ga76–Ga218": 2.54, "Ga85–O173": 2.02, "O166–Hf172": 2.29}, "broken_bonds_angstrom": {"O171–Hf172": 3.18, "O173–Hf182": 3.7}, "largest_move_of_a_host_atom_angstrom": {"within 5 Å": 0.92, "beyond": 1.12}, "hirshfeld_spins": {"Ga218": 0.24, "Ga76": 0.15, "Ga75": 0.12, "As73": 0.07}, "hyperfine_couplings_MHz": [{"atom": "Ga76", "isotope": "Ga-69", "isotropic": 275.8, "principal_values": [226.6, 229.0, 371.7]}, {"atom": "Ga75", "isotope": "Ga-69", "isotropic": 250.9, "principal_values": [211.2, 213.7, 327.9]}, {"atom": "Ga218", "isotope": "Ga-69", "isotropic": -103.9, "principal_values": [-195.1, -186.1, 69.5]}, {"atom": "As74", "isotope": "As-75", "isotropic": 75.3, "principal_values": [52.6, 58.7, 114.6]}], "localised_orbitals": [{"eV": 0.36, "spin": "down", "filling": 0.0, "share_on_the_near_atoms": 0.75, "largest_shares": {"Ga218": 0.21, "Ga76": 0.14, "Ga75": 0.11, "As74": 0.06}}, {"eV": 1.58, "spin": "up", "filling": 0.0, "share_on_the_near_atoms": 0.61, "largest_shares": {"Ga218": 0.29, "Ga85": 0.05}}, {"eV": 1.65, "spin": "down", "filling": 0.0, "share_on_the_near_atoms": 0.54, "largest_shares": {"Ga218": 0.24, "Ga85": 0.05}}], "included_correction_for_periodic_images_eV": 0.03, "near_atoms_angstrom": {"Ga218": [0.0, 0.02, -0.12], "Ga75": [1.37, 1.99, 0.48], "Ga76": [1.35, -2.08, 0.32], "Ga66": [-1.73, 0.05, -1.87], "O97": [-0.68, 0.99, 2.88], "Ga85": [-2.35, 0.41, 2.5], "As62": [2.5, -1.96, -1.88], "As65": [2.5, 2.08, -1.79], "As49": [-0.33, 0.07, -3.91], "As73": [-0.32, -3.91, 0.29], "As74": [-0.23, 3.93, 0.25], "As93": [-3.08, -1.81, 1.72], "As87": [2.79, -2.18, 2.27], "As68": [-3.11, -1.95, -2.11], "As71": [-3.16, 2.05, -1.93], "As86": [2.78, 2.01, 2.51], "Ga72": [3.89, 0.06, -1.91], "O173": [-3.19, 0.05, 4.31], "Hf131": [-2.61, -1.67, 5.19], "O145": [3.27, -0.4, 5.45], "Hf179": [-4.73, 1.43, 4.3], "O100": [5.45, -0.22, 3.81], "O135": [4.04, -3.25, 5.19], "Hf182": [4.98, -1.52, 5.38], "O171": [-4.46, -2.38, 5.52], "O102": [4.94, -4.66, 3.32], "O137": [3.34, -5.85, 5.23], "O122": [-4.09, -5.36, 5.43], "Hf172": [5.24, -5.09, 5.18], "O120": [5.31, -0.9, 7.31], "Hf128": [-3.82, -4.22, 7.16], "O121": [5.46, -4.28, 7.12], "O166": [5.34, 5.32, 6.79]}}, "change of HSE06's formation energy in a cell of twice the area, eV": 0.11, "higher_forms_without_the_electronic_search": {"HSE06": [{"eV_higher": 0.11, "net_spin_moment_mu_B": 1, "new_bonds_angstrom": {"As65–Ga218": 2.5, "Ga66–Ga218": 2.59, "As74–Ga218": 2.53, "Ga75–Ga76": 2.62, "Ga75–O97": 1.98, "Ga75–Ga218": 2.5, "Ga85–O173": 2.01, "O166–Hf172": 2.26}, "broken_bonds_angstrom": {"As65–Ga75": 4.05, "As74–Ga75": 3.97, "O102–Hf154": 2.84, "O171–Hf172": 3.22, "O173–Hf182": 3.78}}], "r²SCAN": [{"eV_higher": 0.16, "net_spin_moment_mu_B": 1, "new_bonds_angstrom": {"As65–Ga218": 2.51, "Ga66–Ga218": 2.58, "As74–Ga218": 2.53, "Ga75–Ga76": 2.61, "Ga75–O97": 1.98, "Ga75–Ga218": 2.48, "Ga85–O173": 2.01, "O166–Hf172": 2.27}, "broken_bonds_angstrom": {"As65–Ga75": 4.04, "As74–Ga75": 3.97, "O102–Hf154": 2.85, "O171–Hf172": 3.2, "O173–Hf182": 3.78}}, {"eV_higher": 0.53, "net_spin_moment_mu_B": 1, "new_bonds_angstrom": {"Ga66–Ga218": 2.55, "Ga75–Ga218": 2.45, "Ga76–Ga218": 2.49, "Ga85–Ga218": 2.74}}]}}, {"charge": "0", "formation_energy_eV": {"HSE06": 2.12, "HISS": 2.32, "r²SCAN": 2.08}, "in_HSE06": {"net_spin_moment_mu_B": 0, "atoms": [{"atom": "Ga218", "bonds_angstrom": {"Ga75": 2.382, "Ga76": 2.401, "Ga66": 2.457}, "bond_angles_degrees": [114.1, 118.6, 118.8], "iao_charge": -0.02}, {"atom": "O171", "bonds_angstrom": {"Hf131": 2.012, "Hf182": 2.102, "Hf128": 2.509}, "bond_angles_degrees": [98.1, 125.1, 132.6], "iao_charge": -0.82, "iao_charge_in_the_clean_stack": -0.83}, {"atom": "Hf172", "bonds_angstrom": {"O102": 1.92, "O122": 2.04, "O137": 2.046, "O121": 2.142, "O135": 2.192, "O166": 2.298}, "iao_charge": 1.51, "iao_charge_in_the_clean_stack": 1.53}, {"atom": "O173", "bonds_angstrom": {"Hf131": 2.013, "Ga85": 2.035, "Hf179": 2.067}, "bond_angles_degrees": [100.2, 114.1, 142.4], "iao_charge": -0.75, "iao_charge_in_the_clean_stack": -0.76}, {"atom": "Hf182", "bonds_angstrom": {"O135": 1.975, "O145": 2.04, "O120": 2.066, "O100": 2.074, "O171": 2.102}, "iao_charge": 1.61, "iao_charge_in_the_clean_stack": 1.6}], "new_bonds_angstrom": {"Ga66–Ga218": 2.46, "Ga75–Ga218": 2.38, "Ga76–Ga218": 2.4, "Ga85–O173": 2.04, "O166–Hf172": 2.3}, "broken_bonds_angstrom": {"O171–Hf172": 3.19, "O173–Hf182": 3.69}, "largest_move_of_a_host_atom_angstrom": {"within 5 Å": 0.92, "beyond": 1.11}, "localised_orbitals": [{"eV": -0.03, "spin": "both", "filling": 1.0, "share_on_the_near_atoms": 0.66, "largest_shares": {"Ga218": 0.17, "Ga76": 0.11, "Ga75": 0.09, "As74": 0.06}}], "included_correction_for_periodic_images_eV": -0.02, "near_atoms_angstrom": {"Ga218": [0.0, 0.0, 0.0], "Ga75": [1.25, 1.97, 0.46], "Ga76": [1.21, -2.04, 0.36], "Ga66": [-1.7, 0.06, -1.78], "O97": [-0.69, 0.96, 2.89], "Ga85": [-2.36, 0.39, 2.49], "As62": [2.49, -1.99, -1.83], "As65": [2.51, 2.1, -1.77], "As49": [-0.33, 0.07, -3.86], "As93": [-3.08, -1.84, 1.72], "As74": [-0.23, 3.97, 0.24], "As73": [-0.31, -3.97, 0.28], "As68": [-3.1, -1.93, -2.09], "As87": [2.78, -2.22, 2.26], "As71": [-3.16, 2.04, -1.92], "As86": [2.74, 2.01, 2.51], "Ga72": [3.85, 0.05, -1.9], "O173": [-3.19, 0.04, 4.32], "Hf131": [-2.61, -1.7, 5.16], "O145": [3.27, -0.41, 5.45], "Hf179": [-4.73, 1.41, 4.29], "O100": [5.45, -0.24, 3.82], "O135": [4.05, -3.26, 5.17], "Hf182": [4.97, -1.53, 5.37], "O171": [-4.46, -2.4, 5.53], "O102": [5.01, -4.67, 3.3], "O137": [3.34, -5.84, 5.22], "O122": [-4.09, -5.36, 5.44], "Hf172": [5.24, -5.1, 5.16], "O120": [5.31, -0.9, 7.31], "Hf128": [-3.83, -4.21, 7.15], "O121": [5.45, -4.28, 7.12], "O166": [5.33, 5.32, 6.8]}}, "change of HSE06's formation energy in a cell of twice the area, eV": 0.07, "higher_forms_without_the_electronic_search": {"r²SCAN": [{"eV_higher": 0.28, "net_spin_moment_mu_B": 0, "new_bonds_angstrom": {"Ga66–Ga218": 2.42, "Ga75–Ga218": 2.55, "Ga76–Ga218": 2.42, "Ga85–Ga218": 2.5}}, {"eV_higher": 0.52, "net_spin_moment_mu_B": 0, "new_bonds_angstrom": {"As65–Ga218": 2.52, "Ga66–Ga218": 2.57, "As74–Ga218": 2.5, "Ga75–Ga76": 2.54, "Ga75–O97": 2.02, "Ga75–Ga218": 2.35, "Ga85–O173": 2.02, "O166–Hf172": 2.27}, "broken_bonds_angstrom": {"As65–Ga75": 3.99, "As74–Ga75": 3.97, "O102–Hf154": 2.9, "O171–Hf172": 3.21, "O173–Hf182": 3.78}}]}}, {"charge": "−1", "formation_energy_eV": {"HSE06": 2.97, "HISS": 3.36, "r²SCAN": 2.58}, "in_HSE06": {"net_spin_moment_mu_B": 1, "atoms": [{"atom": "Ga218", "bonds_angstrom": {"Ga66": 2.403, "Ga76": 2.41, "Ga85": 2.433, "Ga75": 2.489}, "bond_angles_degrees": [86.6, 99.5, 106.6, 118.9, 119.7, 121.6], "iao_charge": -0.28}], "new_bonds_angstrom": {"Ga66–Ga218": 2.4, "Ga75–Ga218": 2.49, "Ga76–Ga218": 2.41, "Ga85–Ga218": 2.43}, "largest_move_of_a_host_atom_angstrom": {"within 5 Å": 0.27, "beyond": 0.12}, "hirshfeld_spins": {"Ga218": 0.24, "Ga75": 0.11, "Ga85": 0.11, "As65": 0.07}, "hyperfine_couplings_MHz": [{"atom": "Ga85", "isotope": "Ga-69", "isotropic": 792.1, "principal_values": [762.7, 769.4, 844.2]}, {"atom": "Ga75", "isotope": "Ga-69", "isotropic": 432.6, "principal_values": [396.8, 402.1, 498.9]}, {"atom": "As93", "isotope": "As-75", "isotropic": 300.9, "principal_values": [283.4, 292.8, 326.6]}, {"atom": "As65", "isotope": "As-75", "isotropic": 146.6, "principal_values": [124.5, 128.0, 187.3]}], "localised_orbitals": [{"eV": 0.16, "spin": "up", "filling": 1.0, "share_on_the_near_atoms": 0.72, "largest_shares": {"Ga218": 0.21, "Ga75": 0.09, "Ga85": 0.07, "Ga76": 0.06}}, {"eV": 0.92, "spin": "down", "filling": 0.0, "share_on_the_near_atoms": 0.73, "largest_shares": {"Ga218": 0.2, "Ga75": 0.1, "Ga85": 0.1, "As65": 0.06}}], "included_correction_for_periodic_images_eV": 0.05, "near_atoms_angstrom": {"Ga218": [-0.21, -0.03, -0.11], "Ga76": [1.2, -1.97, 0.18], "Ga75": [1.16, 1.95, 0.5], "Ga85": [-1.72, 0.64, 1.67], "Ga66": [-1.73, 0.02, -1.97], "O97": [-0.59, 1.14, 3.03], "As65": [2.43, 2.05, -1.77], "As62": [2.52, -2.02, -1.92], "As73": [-0.37, -3.9, 0.26], "As93": [-3.05, -1.68, 1.86], "As74": [-0.3, 3.98, 0.23], "As87": [2.63, -2.08, 2.18], "As49": [-0.34, 0.04, -4.0], "As86": [2.65, 2.09, 2.49], "As71": [-3.19, 2.02, -1.93], "As68": [-3.17, -1.95, -2.07], "Ga72": [3.84, 0.04, -1.93]}}, "change of HSE06's formation energy in a cell of twice the area, eV": -0.01, "higher_forms_without_the_electronic_search": {"r²SCAN": [{"eV_higher": 0.07, "net_spin_moment_mu_B": 1, "new_bonds_angstrom": {"Ga66–Ga218": 2.42, "Ga75–Ga218": 2.43, "Ga76–Ga218": 2.4, "Ga85–Ga218": 2.46, "O166–Hf172": 2.31}, "broken_bonds_angstrom": {"O171–Hf172": 3.09, "O173–Hf182": 3.46}}]}}, {"charge": "−2", "formation_energy_eV": {"HSE06": 3.56, "HISS": 4.11, "r²SCAN": 2.95}, "in_HSE06": {"net_spin_moment_mu_B": 0, "atoms": [{"atom": "Ga218", "bonds_angstrom": {"Ga76": 2.365, "Ga66": 2.377, "Ga85": 2.379, "Ga75": 2.424}, "bond_angles_degrees": [89.4, 101.7, 107.8, 116.0, 118.0, 120.1], "iao_charge": -0.38}, {"atom": "Ga85", "bonds_angstrom": {"O97": 1.846, "Ga218": 2.379, "As92": 2.448}, "bond_angles_degrees": [95.4, 103.5, 137.1], "iao_charge": 0.33, "iao_charge_in_the_clean_stack": 0.37}, {"atom": "As93", "bonds_angstrom": {"H101": 1.537, "Ga88": 2.43, "Ga82": 2.495}, "bond_angles_degrees": [89.4, 95.5, 107.5], "iao_charge": -0.16, "iao_charge_in_the_clean_stack": -0.06}], "new_bonds_angstrom": {"Ga66–Ga218": 2.38, "Ga75–Ga218": 2.42, "Ga76–Ga218": 2.37, "Ga85–Ga218": 2.38}, "broken_bonds_angstrom": {"Ga85–As93": 2.86}, "largest_move_of_a_host_atom_angstrom": {"within 5 Å": 0.33, "beyond": 0.81}, "localised_orbitals": [{"eV": 0.35, "spin": "both", "filling": 1.0, "share_on_the_near_atoms": 0.72, "largest_shares": {"Ga218": 0.18, "Ga75": 0.1, "Ga76": 0.1, "As73": 0.07}}], "included_correction_for_periodic_images_eV": 0.2, "near_atoms_angstrom": {"Ga218": [-0.24, -0.08, -0.04], "Ga75": [1.11, 1.87, 0.44], "Ga76": [1.13, -1.99, 0.26], "Ga85": [-1.71, 0.53, 1.72], "Ga66": [-1.66, 0.07, -1.94], "O97": [-0.59, 1.2, 3.01], "As65": [2.45, 2.08, -1.78], "As62": [2.48, -2.01, -1.87], "As74": [-0.3, 3.95, 0.23], "As73": [-0.39, -3.95, 0.27], "As49": [-0.33, 0.06, -4.0], "As87": [2.65, -2.1, 2.19], "As86": [2.63, 2.09, 2.48], "As68": [-3.13, -1.91, -2.03], "As71": [-3.19, 2.03, -1.92], "Ga72": [3.82, 0.05, -1.92], "As93": [-3.3, -1.83, 2.07], "As92": [-3.49, 2.17, 2.08], "Ga88": [-2.03, -3.9, 2.17], "Ga82": [-4.57, -1.83, -0.08], "H101": [-4.54, -2.38, 2.79]}}, "change of HSE06's formation energy in a cell of twice the area, eV": -0.03, "higher_forms_without_the_electronic_search": {"r²SCAN": [{"eV_higher": 0.56, "net_spin_moment_mu_B": 0, "new_bonds_angstrom": {"Ga66–Ga218": 2.42, "Ga75–Ga218": 2.38, "Ga76–Ga218": 2.39, "Ga85–Hf131": 2.83}}]}}], "to_add_to_HSE06's_formation_energies_eV": {"with Ga from GaAs that is in equilibrium with the element As": 0.93, "with As from GaAs that is in equilibrium with the element Ga": -0.93}, "charges_tried_and_not_held": {"r²SCAN": {"+4": "a hole lay in the stack's own filled states, wholly or in part", "+3": "a hole lay in the stack's own filled states, wholly or in part"}}, "agreement_of_the_functionals": {"formation_energies_of_one_sign": "5 of 5"}, "run_times": ["r²SCAN relaxation in our DFT code, 16 runs (217 atoms): 143 to 766 s each on 16 vCPUs (AMD EPYC, Intel Xeon).", "search of the defect's forms with the learned potential PET-MAD, 2 runs (217 atoms): 118 to 278 s each on 16 vCPUs (AMD EPYC, Intel Xeon).", "r²SCAN single point with a search for lower states in our DFT code (217 atoms): 282 s on 32 vCPUs (Intel Xeon).", "r²SCAN rough single points on the proposed forms in our DFT code, 4 runs (217 atoms): 162 to 308 s each on 16 vCPUs (AMD EPYC, Intel Xeon).", "r²SCAN relaxation in our DFT code, 12 runs (217 atoms): 240 to 1,785 s each on 32 vCPUs (AMD EPYC, AMD EPYC 9755, Intel Xeon).", "relaxations with a learned potential, and not DFT, 10 runs (217 atoms): 5 to 11 s each on one shared H100.", "r²SCAN single point with a search for lower states in our DFT code, 5 runs (217 atoms): 19 to 20 s each on one H100.", "r²SCAN relaxation in our DFT code, 18 runs (217 atoms): 15 to 44 s each on one H100.", "HSE06 relaxation in our DFT code (217 atoms): 416 s on 32 vCPUs (AMD EPYC).", "HSE06 single point with a search for lower states in our DFT code, 13 runs (217 atoms): 63 to 168 s each on one H100.", "HSE06 relaxation in our DFT code, 11 runs (217 to 434 atoms): 25 to 189 s each on one H100.", "HISS single point with a search for lower states in our DFT code, 5 runs (217 atoms): 85 to 119 s each on one H100.", "HISS single point with a search for lower states in our DFT code (217 atoms): 97 s on one H200.", "TASK single point with a search for lower states in our DFT code, 5 runs (217 atoms): 20 to 42 s each on one H100.", "TASK single point with a search for lower states in our DFT code (217 atoms): 24 s on one H200.", "HSE06 relaxation in our DFT code (434 atoms): 2,775 s on 60 vCPUs (AMD EPYC)."]}